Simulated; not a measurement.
{"formula": "CoIn3", "space_group": "P4_2/mnm", "property": "surface energy and work function", "of": {"face": "(1 0 0)", "termination": "half a plane of In, with CoIn2 at 1.05 Å beneath it as cut"}, "method": {"name": "r²SCAN on a slab", "program": "dft", "known_error": "In our r²SCAN tests, work functions were 0.2 eV too low on average and up to 0.7 (37 faces of 16 crystals), and five elements' mean surface energies within 21% of measurement; compounds' are untested."}, "notes": ["The slab has no spin, so any moment that Co would take up at the face is left out.", "The surface stress is rough: in our test on one face of a metal, it went from 0.8 to 1.9 N/m with the mesh and the thickness.", "The cut leaves half of one plane on each side, and a face that ends in a whole plane can have very different values.", "The cut breaks 20.8 In–In (2.97 to 3.16 Å), 12.5 Co–In (2.58 to 2.70 Å) and 2.1 Co–Co (2.94 Å) bonds per nm², for the two new faces together.", "The slab is bare and stoichiometric. A learned potential (PET-OMat) chose its cut and starting positions, from which r²SCAN relaxed it. A reconstruction may have been missed, and no other thickness was tried."], "caution": "The crystal's structure or ground state is in some doubt; see the notes after the results.", "values": {"surface_energy_J_per_m2": 0.93, "work_function_eV": 4.21, "tensile_surface_stress_averaged_over_directions_N_per_m": 2.0, "outer_atoms_move_out_from_slab_middle_A": {"In": {"least": 0.33, "greatest": 0.45}}}, "structure": {"cell": {"a": 6.809, "c": 7.073}, "sites": [["Co", "4f", 0.1528, 0.1528, 0], ["In", "4c", 0, 0.5, 0], ["In", "8j", 0.3459, 0.3459, 0.258]], "relaxed_in": "r²SCAN", "starting_structure": "a measured one from the Crystallography Open Database", "slab": {"atoms": 64, "thickness_A": 13.6, "surface_cell": {"a": 7.07, "b": 13.62, "gamma": 90.0}}}, "ground_state": {"method": "r²SCAN", "program": "dft", "energy_above_hull_meV_per_atom": 0, "magnetic_order": "none"}, "notes_on_the_results": {"notes": ["Another cut of this face gives 0.94 J/m², as the mean of its two sides.", "The remaining notes are on the crystal's structure and ground state.", "Learned potentials relaxed some other structures of this formula and put them higher, and DFT didn't calculate them, so one may still be lower."]}, "run_times": {"this_property": ["The learned potential PET-OMat, first guess at the structure, which DFT may not use (16 atoms): 5 s on 4 vCPUs (AMD EPYC).", "The learned potential PET-OMat, screening and relaxations of candidate slabs, 3 runs (at most 112 atoms): from 69 s (1 face) to 3.8 min (13 faces) on 16 vCPUs, summing to 6.4 min.", "r²SCAN relaxation in a fixed cell, 5 runs (cell with vacuum): from 5.2 min (32 atoms, 36 k-points, 4 steps) to 26 min (64 atoms, 18 k-points, 7 steps) on 16 vCPUs (AMD EPYC), summing to 68 min.", "r²SCAN single point, 9 runs: from 14 s (16 atoms, 640 k-points) to 5.8 min (64 atoms, 32 k-points, cell with vacuum) on 16 vCPUs, summing to 21 min.", "Together these used 25 vCPU-hours.", "These runs were for 5 cuts of its faces together."]}}